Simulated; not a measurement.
{"formula": "MnPd8Te2", "space_group": "C2/m", "property": "orbital make-up of the electronic states", "method": {"name": "r²SCAN, with Löwdin's projections of the states", "program": "our DFT code", "known_error": "In our tests on 61 crystals, our DFT code and VASP agreed within 0.05 eV on a centre and 1 point on a share nine times in ten, but another choice of orbitals often changes a share by 10 to 60% of itself, and typically moves a centre by 0.1 eV, or by 0.3 for an early metal's d and 0.7 for a metal's p."}, "notes": ["Our DFT code projects the states on free atoms' orbitals, made orthogonal by Löwdin's method, and our own script averages over energy, so counts and shares are approximate.", "A shell's centre is the mean energy of the middle 80% of its filled states, over all its element's atoms, and its marks are the means around their 10% and 90% points. Its count includes its share of the bonds, so a formally empty shell has one too.", "Energies are from the Fermi level, and states are counted down to −12 eV, or −17 for Te 5s and Te 5p. A shell may have gaps between its marks, so its centre is a mean and needn't be a level. Weight in a distant band can pull a mark far out, and the centre too.", "Densities of states are of both spins, and are converged to about 5%, except beside narrow peaks and in dips. Those at the Fermi level are averaged over about 0.1 eV, so beside a steep edge they take in its tail.", "The rest of the states lies in shells that aren't named, such as most elements' outer s, or in no orbital, as between the atoms. Most metals' empty p shells aren't projected on, so their neighbours' counts and shares take in part of that weight.", "These states are calculated without spin–orbit coupling, which would split Te 5p.", "The remaining notes are on the crystal's structure and ground state.", "r²SCAN can give a metal moments that are too large, or that the real one lacks, and can choose the wrong order."], "values": {"filled_shells": {"Mn 3d": {"electrons_per_atom": 5.4, "centre_eV": -3.02, "lower_mark_eV": -4.5, "upper_mark_eV": -1.2}, "Pd 4d": {"electrons_per_atom": 9.4, "centre_eV": -2.72, "lower_mark_eV": -4.7, "upper_mark_eV": -1.0}, "Te 5s": {"electrons_per_atom": 1.7, "centre_eV": -12.37, "lower_mark_eV": -13.3, "upper_mark_eV": -4.6}, "Te 5p": {"electrons_per_atom": 3.9, "centre_eV": -4.79, "lower_mark_eV": -6.6, "upper_mark_eV": -0.9}}, "states_at_the_fermi_level_per_eV_per_atom": 0.39, "mean_states_per_eV_per_atom_in_ranges_from_the_fermi_level": {"−1.5 to 0 eV": 1.15, "−0.3 to 0 eV": 0.43, "0 to 0.3 eV": 0.36, "0 to 1.5 eV": 0.36}, "shares_at_the_fermi_level_percent": {"Pd 4d": 56, "Te 5p": 22, "Mn 3d": 4, "Te 5s": 2, "the rest": 17}, "states_at_the_fermi_level_per_eV_per_atom_of_its_element": {"Mn 3d": 0.15, "Pd 4d": 0.3, "Te 5s": 0.048, "Te 5p": 0.46}}, "structure": {"cell": {"a": 15.322, "b": 4.067, "c": 6.295, "beta": 109.48}, "sites": [["Mn", "2a", 0, 0, 0], ["Pd", "4i", 0.084, 0, 0.4544], ["Pd", "4i", 0.1747, 0, 0.9396], ["Pd", "4i", 0.3645, 0, 0.7991], ["Pd", "4i", 0.4639, 0, 0.2539], ["Te", "4i", 0.3084, 0, 0.338]], "relaxed_in": "r²SCAN", "starting_structure": "a calculated one from the Alexandria database"}, "ground_state": {"method": "r²SCAN", "program": "our DFT code", "energy_above_hull_meV_per_atom": 21, "magnetic_order": "antiferromagnetic"}, "notes_on_the_results": {"notes": ["Within 1.5 eV of the Fermi level the density of states, per eV and atom and averaged over about 0.1 eV, is highest (2.01) at −1.40 eV. Within 1.5 eV of the Fermi level it is lowest (0.29) at +0.90 eV."]}, "run_times": {"this_property": ["Our DFT code, r²SCAN single point with density of states (22 atoms, 9×9×9 k-mesh, 17×17×17 k-mesh for the density of states, spin-polarised): 24 min on 16 vCPUs (AMD EPYC)."]}}